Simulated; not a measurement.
{"film": "amorphous In–Ga–Zn oxide (In:Ga:Zn = 4:2:3)", "defect": "an oxygen vacancy", "method": "Plane-wave PAW DFT in VASP 6.6.1, with the potentials In_d, Ga_d_GW, Zn, O and H, at 450 eV, in a periodic amorphous cell of about 72 metal atoms, made self-consistent at the one k-point (¼, ¼, ¼). Each run begins with a rough one in PBEsol, which in a charged cell gives a BRMIX warning, as it starts from neutral atoms. Every run is a single point at a structure that r²SCAN relaxed in our DFT code, in a cell that a learned potential had quenched. A defect's structure is a minimum from a search about one site. It needn't be the lowest there, nor its charge the stable one. The cell has one defect for about 100 O, and a uniform background cancels any charge. Its O are matched to the perfect film's by the least movement, which also names any vacant site, and a distance from the defect is from the nearest of that site and its H. r²SCAN and LAK are meta-GGAs, and HSE06 is a screened hybrid. A shift is a core electron's binding energy, as XPS sees it, less its element's mean in the perfect cell. An initial-state shift has no hole, and is that of the depth of r²SCAN's 1s level, for the metals too. A shift with the hole comes from the cost in total energy of taking an electron from one atom's O 1s, In 3d, Ga 2p or Zn 2p shell and out of the cell, while the valence electrons relax, without spin, and the atoms and the other core electrons are held. That cost less the 1s level's depth is set against its mean over eight O, or two atoms of that metal, drawn at random from the perfect cell, and the difference is added to the initial-state shift. A defect's cell is aligned with the perfect one on the levels of the half of the atoms that lie furthest from the defect. The atoms described are any hydroxyl's O, the nearest metal to any H on metal and, where electrons are trapped, the nearby metal or pair of metals whose spheres gain most s electrons in r²SCAN. Beside an H, those must also match the metals that hold the electrons in our DFT code. If that leaves no O or no metal, the most changed one is added, which is that within 4 Å whose 1s level the defect moves most, up or down. In, Ga and Zn count as bonded to O within 2.65, 2.35 and 2.5 Å, and to H within 2.45, 2.2 and 2.25, and H to O within 1.3.", "film's_making": "The film is modelled by 6 cubic, periodic and stoichiometric cells of 168 atoms, with no surface and no hydrogen of their own. A learned potential cooled each from a melt, at 10 K/ps from 1,900 to 700 K, at no pressure. 2 more of this film's cells were dropped for beginning to crystallise. r²SCAN relaxed the cells to zero pressure, though a cube keeps a shear stress of about 1 GPa, and aged them: it put a vacancy (neutral, and +2) or a proton at each O, or a hydride beside each metal atom, relaxed, undid that and relaxed again, and kept any form that was over 0.04 eV lower with no O–O or metal–metal bond. A wider search can still find lower ones. A sputtered or ALD film isn't made so, and its structure may differ.", "known_errors": "An initial-state shift can have the wrong sign beside a defect: in our first 450 or so defects, r²SCAN's hole added 0.4 to 1.0 eV at a hydroxyl, and took 0.3 to 1.0 eV from a metal with trapped electrons, 0.2 ± 0.1 from a hydride's metal and 0.1 ± 0.2 from an O beside a vacancy. Beside a charged defect that was alone, with no free carriers, the shifts would be roughly 0.2 eV higher for each positive charge and lower for each negative one, which can be 100% of them, and that isn't added. The few drawn atoms leave the zero of the shifts with a hole unsure by about 0.04 eV, or 8% of a shift of 0.5 eV. In five defects' cells, a cutoff of 600 eV or four k-points moved r²SCAN's shifts by at most 0.01 eV, or 2% of their mean size. Between gases, such shifts were within about 5% of those of PySCF with all electrons, though each metal had only two or three gases. No larger cell was tried, and no second code has repeated a film.", "lab_check": "Against hydroxyls' measured O 1s shifts in eight crystalline hydroxides and oxyhydroxides, r²SCAN's were 14% (0.16 eV) off on average, mostly too small, which passes our bar of 25%. LAK's and HSE06's were 12% off. In amorphous InGaZnO₄, ZnGa₂O₄ and ZnAl₂O₄, seven separations of O 1s from a metal's line, less the same in that metal's own oxide, were 92% (0.23 eV) off in r²SCAN, which misses that bar, though the sources themselves scatter by 0.1 to 0.3 eV. The shifts of metal–metal bonds in GaSe and InSe had the right sign and were 33% too small, but are too few for a test. No shift at a vacancy or a hydride was checked.", "series": "XPS shifts: oxygen vacancies in amorphous In–Ga–Zn oxide (In:Ga:Zn = 4:2:3)", "cell": {"name": "cell 2, site 78", "atoms_with_no_defect": "In32 Ga16 Zn24 O96", "side_Å": 12.93, "film's_density_g/cm³": 6.04}, "charge": "0", "metals_about_the_vacant_site_in_the_perfect_film": "In4", "atoms_within_4_Å_of_the_defect_or_described_below,_by_their_numbers_in_this_cell,_xyz_in_Å": "the vacant site: 0.00 0.00 0.00; In 28: -0.62 1.15 1.82; In 20: 0.84 -1.25 1.67; In 7: -2.12 -1.06 -0.13; In 11: 2.00 -0.27 -1.38; O 143: 2.43 -0.13 0.66; O 145: 1.52 1.70 -1.59; O 135: -1.08 -1.99 -1.69; O 77: -1.27 -2.25 1.49; O 99: 1.24 2.31 1.51; O 81: -2.61 0.52 -1.52; O 131: -2.72 0.45 1.38; In 4: 0.51 3.08 -0.34; O 75: -1.43 2.86 0.85; O 76: 2.46 -2.35 -1.05; O 90: 1.27 -0.97 -3.22; Zn 54: 2.49 1.01 2.53; O 126: -0.69 3.06 -2.09; In 0: -3.19 2.05 -0.02; In 27: -0.84 -1.09 -3.62; O 152: 1.35 -3.26 1.78", "atoms": [{"line": "O 1s of atom 145", "is": "the most changed O within 4 Å", "neighbours_(and_how_many_O_each_metal_has)": "Zn at 1.95 Å (5 O), In at 2.04 Å (5 O), In at 2.12 Å (6 O)", "from_the_defect_Å": 2.78, "in_the_perfect_film": "Zn at 1.97 Å (5 O), In at 2.10 Å (6 O), Ga at 2.14 Å (5 O), In at 2.23 Å (6 O)", "moved_from_there_Å": 0.57, "initial-state_shift_in_r²SCAN_eV": -0.75, "of_which_the_change_from_the_perfect_film_eV": -0.47, "shift_with_the_hole_eV": {"r²SCAN": -0.89, "LAK": -0.9, "HSE06": -0.91}}, {"line": "In 3d of atom 28", "is": "a metal with a share of the trapped electrons", "neighbours": "O at 2.04, 2.13, 2.21 and 2.25 Å; nearest metal In at 2.81 Å", "from_the_defect_Å": 2.24, "in_the_perfect_film": "O at 2.05, 2.15, 2.18, 2.22, 2.26 and 2.26 Å; nearest metal Zn at 3.00 Å", "moved_from_there_Å": 0.12, "s_electrons_gained_in_r²SCAN": 0.13, "initial-state_shift_in_r²SCAN_eV": 0.25, "of_which_the_change_from_the_perfect_film_eV": 0.49, "shift_with_the_hole_eV": {"r²SCAN": -0.29, "LAK": -0.34, "HSE06": -0.31}}, {"line": "In 3d of atom 20", "is": "a metal with a share of the trapped electrons", "neighbours": "O at 2.08, 2.19, 2.20 and 2.34 Å; nearest metal In at 2.81 Å", "from_the_defect_Å": 2.25, "in_the_perfect_film": "O at 2.08, 2.09, 2.17, 2.24, 2.37 and 2.40 Å; nearest metal In at 3.01 Å", "moved_from_there_Å": 0.64, "s_electrons_gained_in_r²SCAN": 0.12, "initial-state_shift_in_r²SCAN_eV": 0.65, "of_which_the_change_from_the_perfect_film_eV": 0.42, "shift_with_the_hole_eV": {"r²SCAN": 0.09, "LAK": 0.06, "HSE06": 0.08}}], "other_atoms_within_4_Å": {"columns": "the atom (and its neighbours), its distance from the defect in Å, its initial-state shift in r²SCAN, and the change in that from the perfect film, in eV", "rows": ["In 7 (5 O, was 6 O) 2.38 0.35 0.59", "In 11 (5 O, was 6 O) 2.44 -0.20 -0.26", "O 143 (In3Zn) 2.53 -0.15 0.12", "O 135 (In3) 2.83 0.07 0.41", "O 77 (In3Zn) 2.98 0.37 0.26", "O 99 (In2Zn2) 3.02 -0.21 0.25", "O 81 (In3Zn) 3.07 0.17 0.06", "O 131 (In3Zn) 3.08 0.42 0.18", "In 4 (6 O) 3.14 -0.13 -0.07", "O 75 (In3Zn) 3.31 0.34 0.19", "O 76 (In3, was In4) 3.56 -0.36 -0.29", "O 90 (In4) 3.60 -0.14 -0.21", "Zn 54 (5 O) 3.69 0.25 0.67", "O 126 (In3Zn) 3.77 -0.58 -0.04", "In 0 (5 O) 3.79 0.15 -0.02", "In 27 (5 O) 3.87 0.00 0.09", "O 152 (In3Zn) 3.95 0.43 0.23"]}, "initial-state_shifts_in_r²SCAN_of_the_cell's_95_O": {"mean_change_from_the_perfect_film_of_the_12_within_4_Å_eV": 0.06, "greatest_eV": {"here": 0.84, "at_the_same_sites_in_the_perfect_film": 0.83}, "number_over_+0.8_eV": {"here": 1, "at_the_same_sites_in_the_perfect_film": 1}}, "mean_seconds_for_one_hole_on_16_vCPUs,_with_the_last_two_starting_from_r²SCAN's_orbitals": {"the start in PBEsol": 215, "r²SCAN": 342, "LAK": 427, "HSE06": 2330}, "run_times": ["r²SCAN ground state, with core levels and field gradients, in VASP, 2 runs (167 to 168 atoms): 508 to 518 s each on 16 vCPUs (Intel Xeon).", "single points with a core hole in r²SCAN, then LAK, then HSE06, in VASP, 3 runs (167 atoms): 2,639 to 4,065 s each on 16 vCPUs (AMD EPYC, Intel Xeon).", "LAK ground state, with core levels and field gradients, in VASP (167 atoms): 962 s on 16 vCPUs (Intel Xeon).", "HSE06 ground state, with core levels and field gradients, in VASP (167 atoms): 1,783 s on 16 vCPUs (Intel Xeon)."]}